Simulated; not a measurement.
{"formula": "ZnMnAl4Se8", "space_group": "C2", "property": "band gap", "method": {"name": "HSE06, without phonons or spin–orbit coupling", "program": "dft", "known_error": "In our tests on eight chalcogenides of divalent manganese, HSE06 missed the measured gap by 0.3 eV on average, and was about 1 eV too narrow in the one oxide."}, "notes": ["Whether the gap is direct is judged in the zone of the magnetic cell, which is twice as large as the crystal's primitive cell and folds its bands.", "Excitations within a partly filled d shell can absorb light far below this gap.", "The remaining notes are on the crystal's structure and ground state.", "r²SCAN can choose the wrong magnetic order, or give one to a crystal that really has none."], "values": {"band_gap_eV": 3.22, "gap_type": "direct", "least_direct_gap_eV": 3.22}, "structure": {"cell": {"a": 7.966, "b": 10.873, "c": 7.969, "beta": 89.98}, "sites": [["Zn", "2a", 0, 0, 0], ["Mn", "2b", 0, 0.5009, 0.5], ["Al", "2a", 0, 0.5012, 0], ["Al", "2b", 0, 0.9996, 0.5], ["Al", "4c", 0.2494, 0.7504, 0.247], ["Se", "4c", 0.0031, 0.1305, 0.2554], ["Se", "4c", 0.0057, 0.6341, 0.7608], ["Se", "4c", 0.2402, 0.8665, 0.5027], ["Se", "4c", 0.2437, 0.3704, 0.0057]], "relaxed_in": "r²SCAN", "starting_structure": "a guess, made by putting other elements into another crystal's structure, and relaxing or resizing it with learned potentials"}, "ground_state": {"method": "r²SCAN", "program": "dft", "energy_above_hull_meV_per_atom": 1, "band_gap_eV": 2.62, "magnetic_order": "antiferromagnetic"}, "run_times": {"this_property": ["HSE06 single point with band energies (28 atoms, 12 k-points, bands at 8 k-points, spin-polarised): 2.9 min on 32 vCPUs (AMD EPYC)."]}}